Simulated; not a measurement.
{"formula": "Mg(NH3)(H5BN)2", "space_group": "P2_1/c", "property": "surface energy and band edges", "of": {"face": "(1 0 0)", "termination": "half a plane of H, with N at 0.21 Å beneath it as cut"}, "method": {"name": "r²SCAN+rVV10 on a slab, with HSE06 for the band edges that are marked so", "program": "dft", "known_error": "In our tests on ten faces, ionisation energies were on average 0.4 eV off in HSE06 and 0.8 in r²SCAN, and up to 1.1 and 1.7 too low (MgO), and seven faces' affinities 0.3 and 0.4 eV off on average, and up to 0.9 and 1.2; the surface energy is untested."}, "notes": ["Layers, chains or molecules can stay where the learned potential left them, with forces under the limit, so the outer atoms' moves are unsure.", "The cut leaves half of one plane on each side, and a face that ends in a whole plane can have very different values.", "The cut breaks 5.3 N–H (1.02 Å) bonds per nm², for the two new faces together.", "The slab is bare and stoichiometric. A learned potential (PET-OMat) chose its cut and starting positions, from which r²SCAN+rVV10 relaxed it, with its middle held. A reconstruction may have been missed.", "The remaining notes are on the crystal's structure and ground state.", "The gap in r²SCAN+rVV10 is typically 20 to 30% too narrow, by our tests."], "caution": "Some of these results are doubtful; see the notes after them.", "values": {"surface_energy_J_per_m2": 0.18, "ionisation_energy_eV": 5.34, "electron_affinity_eV": -0.22, "ionisation_energy_hse06_eV": 5.95, "electron_affinity_hse06_eV": -0.64, "tensile_surface_stress_averaged_over_directions_N_per_m": -0.1, "outer_atoms_move_out_from_slab_middle_A": {"H": 0.22}}, "structure": {"cell": {"a": 7.816, "b": 8.923, "c": 8.526, "beta": 95.29}, "sites": [["N", "4e", 0.0322, 0.0038, 0.2164], ["N", "4e", 0.3311, 0.6081, 0.9724], ["N", "4e", 0.414, 0.1241, 0.165], ["H", "4e", -0.0023, 0.0802, 0.1305], ["H", "4e", 0.0118, 0.0584, 0.318], ["H", "4e", 0.0577, 0.6995, 0.9955], ["H", "4e", 0.0583, 0.0788, 0.7943], ["H", "4e", 0.2197, 0.7175, 0.1868], ["H", "4e", 0.2608, 0.1561, 0.6718], ["H", "4e", 0.2448, 0.6492, 0.498], ["H", "4e", 0.3158, 0.507, 0.0253], ["H", "4e", 0.2743, 0.224, 0.3702], ["H", "4e", 0.3985, 0.1451, 0.0472], ["H", "4e", 0.4548, 0.6384, 0.0056], ["H", "4e", 0.4758, 0.1624, 0.8163], ["H", "4e", 0.4578, 0.6056, 0.3112], ["Mg", "4e", 0.2917, 0.5712, 0.7283], ["B", "4e", 0.2083, 0.7228, 0.0401], ["B", "4e", 0.3531, 0.2375, 0.7582]], "relaxed_in": "r²SCAN+rVV10", "starting_structure": "a calculated one from the Materials Project", "slab": {"atoms": 228, "thickness_A": 23.3, "surface_cell": {"a": 8.53, "b": 8.92, "gamma": 90.0}}}, "ground_state": {"method": "r²SCAN+rVV10", "program": "dft", "energy_above_hull_meV_per_atom": 13, "magnetic_order": "none"}, "notes_on_the_results": {"notes": ["Relaxing forms new N–H bonds of 1.02 Å in place of severed ones.", "It moves H atoms by up to 2.7 Å, so the values are of a face that has rearranged, and may no longer end as it was cut.", "The slab's lowest empty level lies 0.6 eV below the crystal's conduction band. It isn't counted as a state of the face, since it is bound by under 0.7 eV, if at all, and so probably spreads into the vacuum.", "Another cut of this face gives 0.18 J/m²."]}, "run_times": {"this_property": ["The learned potential PET-OMat, first guess at the structure, which DFT may not use (76 atoms): 19 s on 4 vCPUs (Intel Xeon).", "The learned potential PET-OMat, screening and relaxations of candidate slabs, 6 runs: from 9 s (at most 128 atoms) to 32 min (at most 200 atoms, 7 faces) on 16 vCPUs (AMD EPYC), summing to 50 min.", "r²SCAN+rVV10 relaxation in a fixed cell, 9 runs (cell with vacuum): from 51 s (228 atoms, 4 k-points, 5 steps) to 2.3 min (228 atoms, 4 k-points, 17 steps) on 16 vCPUs (Intel Xeon), summing to 13 min.", "r²SCAN+rVV10 single point, 15 runs: from 10 s (76 atoms, 3×3×3 k-mesh) to 58 s (228 atoms, 9 k-points, cell with vacuum) on 16 vCPUs (Intel Xeon), summing to 8.7 min.", "r²SCAN+rVV10 single point (76 atoms, 36 k-points): 11 s on 16 vCPUs (AMD EPYC).", "r²SCAN+rVV10 single point with band energies, 6 runs: from 8 s (76 atoms, 12 k-points, bands at 1 k-point) to 2.7 min (228 atoms, 6 k-points, bands at 17 k-points, cell with vacuum) on 16 vCPUs (Intel Xeon), summing to 8.7 min.", "HSE06 single point with band energies (76 atoms, 12 k-points, bands at 3 k-points): 43 s on 16 vCPUs (AMD EPYC).", "HSE06 single point, 4 runs (152 atoms, 4 k-points, cell with vacuum): 1.9 to 2.2 min each on 16 vCPUs (Intel Xeon), summing to 8.0 min.", "Together these used 24 vCPU-hours.", "These runs were for 5 cuts of its faces together."]}}